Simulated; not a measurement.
{"formula": "CuInZrTe3", "space_group": "Pnma", "property": "plasma frequency and Fermi velocity", "method": {"name": "r²SCAN+rVV10", "program": "The DFT code and BoltzTraP2 26.3.1", "known_error": "In our tests on 28 metals, its plasma frequencies missed the measured ones by 13% in the median and were mostly too high, most of all in the magnets Fe and FeSn, at 1.7 and 2.6 times the measured."}, "notes": ["BoltzTraP2 interpolated the bands from 168 irreducible k-points. The sums over the Fermi surface are at 300 K, without spin–orbit coupling. The plasma frequency is Drude's, unscreened. All electrons are taken to have one mean free path λ, which isn't calculated. Correlations that make electrons heavier are left out.", "The remaining notes are on the crystal's structure and ground state.", "r²SCAN+rVV10 puts Cu's and Ag's filled d levels too high, so such a compound's gap is typically 0.6 to 1.1 eV too narrow, and can close."], "caution": "Some of these results are doubtful; see the notes after them.", "structure": {"cell": {"a": 15.083, "b": 4.07, "c": 10.933}, "sites": [["Cu", "4c", 0.0104, 0.25, 0.0938], ["In", "4c", 0.2638, 0.25, 0.5354], ["Zr", "4c", 0.4842, 0.25, 0.8178], ["Te", "4c", 0.0998, 0.25, 0.8839], ["Te", "4c", 0.1437, 0.25, 0.2481], ["Te", "4c", 0.4028, 0.25, 0.0658]], "relaxed_in": "r²SCAN+rVV10", "starting_structure": "a calculated one from the Open Quantum Materials Database"}, "values": {"plasma_frequency_eV": 0.25, "rms_fermi_velocity_1e5_m_per_s": 1.85, "resistivity_times_mean_free_path_1e-16_ohm_m2": null, "lowest_plasma_frequency_eV": 0.2, "highest_plasma_frequency_eV": 0.31, "resistivity_times_mean_free_path_along_best_axis_1e-16_ohm_m2": null, "resistivity_times_mean_free_path_along_worst_axis_1e-16_ohm_m2": null}, "ground_state": {"method": "r²SCAN+rVV10", "program": "dft", "energy_above_hull_meV_per_atom": 62, "magnetic_order": "none"}, "notes_on_the_results": {"notes": ["The plasma frequency is 0.31 eV along b, 0.23 along c and 0.20 along a, with a root mean square of 0.25. On their own k-mesh, these sums have 0.020 states per eV and atom at the Fermi level.", "The resistivity times λ is 1100 × 10⁻¹⁶ Ω m² along b, 1800 along c and 2000 along a, with a harmonic mean of 1600. A product of over 999 isn't given as a value, since it is only rough, and the k-mesh's noise can make it far too low.", "In this method it has few carriers, whose number rests on a slight overlap of the bands, so these figures are only rough."]}, "run_times": {"this_property": ["r²SCAN+rVV10 single point with band energies, 5 runs (24 atoms, 72 k-points): from 25 s (bands at 72 k-points) to 9.7 min (bands at 320 k-points) on 16 vCPUs, summing to 16 min.", "BoltzTraP2, band interpolation and Boltzmann transport, 3 runs (24 atoms, 8 bands): from 2 s (72 irreducible k-points) to 3 s (36 irreducible k-points) on 4 vCPUs (AMD EPYC), summing to 7 s.", "Together these used 4.2 vCPU-hours."]}}